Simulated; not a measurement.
{"formula": "Ca2MgAl2", "space_group": "Immm", "property": "optical response and colour of a metal", "method": {"name": "r²SCAN", "program": "dft", "known_error": "In our tests on 21 metals, its reflectance near 633 nm missed the measured one by 4 percentage points in the median, but by 19 to 28 in copper, TiN and AuAl₂, and in an earlier test by 38 in VN."}, "notes": ["The spectrum is that of independent particles, without local fields or spin–orbit coupling. The free electrons' damping isn't calculated, but taken as 0.1 eV. The transitions between bands are smeared by 0.1 eV, and their lifetimes, which would smooth peaks and dips, are left out.", "A reflectance is a flat surface's at normal incidence, and the colour is that of its mirror reflection in daylight. They and ε are means over polarisations. The film is free-standing and has that mean ε, and the sunlight is AM1.5G. The sphere is far smaller than the wavelength, and a value for a range is a mean over photon energy.", "The lowest plasmon is taken as the first energy at which ε₁ rises through zero with an ε₂ under 2, or under 5 if that zero is sharp. The strongest peak of energy loss can lie far higher. Over 8 eV ε₁ often grazes zero, so the plasmon can be many eV wide, and another zero could have counted. Its energy hasn't been tested against measurement."], "values": {"unscreened_plasma_energy_of_free_electrons_eV": 4.53, "least_unscreened_plasma_energy_over_polarisations_eV": 3.11, "polarisation_of_plasmon_and_onset": "along b", "lowest_plasmon_eV": 11.07, "interband_onset_eV": null, "reflectance_percent": {"450 nm": 59, "550 nm": 66, "633 nm": 70, "650 nm": 70}, "permittivity_at_633_nm": {"ε1": -11, "ε2": 11}, "interband_ε2": {"0.5 eV": 74, "0.75 eV": 35, "1 eV": 24, "1.25 eV": 22, "1.5 eV": 23, "2 eV": 10, "3 eV": 6.0, "5 eV": 4.2}, "plasmonic_quality_−ε1/ε2_at_633_nm": 1.0, "colour_CIELAB": {"L*": 85, "a*": 2, "b*": 7, "C*": 7}, "sunlight_absorbed_by_an_opaque_piece_percent": 33, "daylight_through_a_10_nm_film_percent": 42, "width_of_hyperbolic_range_eV": 0.0, "absorption_of_a_small_sphere_in_water_um2_per_um3": {"400 to 700 nm": 25, "700 to 1350 nm": 4.1}, "mean_interband_ε2_from_800_to_2500_nm": 31}, "structure": {"cell": {"a": 4.724, "b": 5.867, "c": 9.638}, "sites": [["Ca", "4i", 0, 0, 0.3043], ["Mg", "2b", 0, 0.5, 0.5], ["Al", "4g", 0, 0.2656, 0]], "relaxed_in": "r²SCAN", "starting_structure": "a calculated one from the Alexandria database"}, "ground_state": {"method": "r²SCAN", "program": "dft", "energy_above_hull_meV_per_atom": 73, "magnetic_order": "none"}, "notes_on_the_results": {"notes": ["The free electrons' plasma energy is 4.53 eV (4.2 along a, 5.9 along b and 3.1 along c). The plasmon is given for light polarised along b, where the crystal conducts best. With the transitions between bands, the lowest plasmon lies at 11.07 eV, where that polarisation's ε₁ rises through zero and ε₂, with the free electrons' part, is 0.18.", "For light polarised along b, the ε₂ of the transitions between bands is already over 1 at 0.3 eV, the lowest energy that is looked at, so no onset is given. A clear window, in which it stays under 1 just above the plasmon, is looked for only where the plasmon lies under 5 eV.", "At 633 nm, by axis, ε is −8.7 + 14i along a, −20 + 5.0i along b and −5.2 + 14i along c. Depending on the polarisation, it reflects 63% along a, 90% along b and 57% along c, a contrast of 34 points by the unrounded values.", "The absorption of a small sphere of it in water has no strong, clear peak between 0.5 and 5 eV, but rises to 117 μm² per μm³ by 5 eV. The sphere's plasmon needs ε₁ near −3.5 and a small ε₂.", "From 0.73 eV to 1.59 eV, ε₁ is negative for one polarisation and positive for another, and that is the widest of several such stretches. But to count as hyperbolic it has to be larger in size than ε₂ in both, and no such range is 0.05 eV wide. Within that stretch it comes nearest at 1.28 eV, where ε is −9.1 + 31i along a, −36 + 20i along b and 11 + 20i along c."]}, "run_times": {"this_property": ["r²SCAN single point with independent-particle optics (5 atoms, 480 k-points, 240-point k-mesh for the optics, 67 bands, k·p interpolation between the k-points): 54 s on 4 vCPUs (AMD EPYC)."]}}